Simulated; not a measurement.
{"formula": "BaInAlTe4", "space_group": "P4/nbm", "property": "refractive index and optical absorption", "method": {"name": "r²SCAN with spin–orbit coupling, by independent particles, with the shift that would give HSE06's gap without the coupling, and without excitons, local fields or phonons", "program": "dft", "known_error": "In our tests it missed 15 measured gaps of compounds of Tl, Pb or Bi by 0.4 eV on average, mostly too low, and eight refractive indices were 4% too high."}, "notes": ["Each transition is smeared by 0.1 eV, which limits how well an onset is placed.", "The onsets share the error of HSE06's gap. In our tests on 150 semiconductors to which it gave 1 to 4 eV, HSE06 missed the measured gap by 0.3 eV on average, and was up to about 1 eV too narrow in ionic ones.", "The remaining notes are on the crystal's structure and ground state.", "The gap in r²SCAN+rVV10 is typically 20 to 30% too narrow, by our tests.", "With spin–orbit coupling a gap in r²SCAN+rVV10 is usually too narrow, so it needn't be nearer the real one than the gap without."], "caution": "Some of these results are doubtful; see the notes after them.", "values": {"refractive_index_at_long_wavelengths": 2.64, "electronic_permittivity": 6.95, "refractive_index_at_589_nm": 3.04, "refractive_index_at_589_nm_by_polarisation": {"across c": 2.91, "along c": 3.28}, "birefringence_at_long_wavelengths": 0.258, "birefringence_at_589_nm": 0.377, "abbe_number": null, "onset_of_direct_absorption_at_1_per_μm_eV": 1.86, "onset_above_band_gap_eV": 0.47, "onset_of_direct_absorption_at_10_per_μm_eV": 2.52, "direct_absorption_at_589_nm_per_μm": 1.5, "efficiency_of_an_ideal_solar_cell_0.5_μm_thick_by_direct_absorption_percent": 19.2}, "structure": {"origin_choice": 2, "cell": {"a": 8.606, "c": 7.01}, "sites": [["Ba", "2a", 0.25, 0.25, 0], ["In", "2d", 0.75, 0.25, 0.5], ["Al", "2c", 0.75, 0.25, 0], ["Te", "8m", 0.0786, 0.9214, 0.2345]], "relaxed_in": "r²SCAN+rVV10", "starting_structure": "a calculated one, made by putting other elements into a structure from the Materials Project or the Crystallography Open Database and relaxing it with the learned potential PET-OMat"}, "ground_state": {"method": "r²SCAN+rVV10", "program": "dft", "energy_above_hull_meV_per_atom": 3, "magnetic_order": "none"}, "notes_on_the_results": {"notes": ["Every transition is moved up by 0.37 eV, which without the coupling would make the least direct gap 1.83 eV, as in HSE06. The coupling narrows r²SCAN's least direct gap by 0.27 eV, to 1.19 eV, which the shift makes 1.56 eV. It narrows r²SCAN's band gap by 0.27 eV, and the same change turns the 1.66 eV in HSE06 into 1.39 eV.", "The absorption at 589 nm is rough: near that height above the edge, a sum on this k-mesh without the coupling is up to 40% off the converged absorption. The absorption that is given below without the coupling is the converged one.", "Some polarisation reaches 1 per μm at 1.74 eV, and at 2.10 eV all of them do, a spread of 0.36 eV. By axis, it is first reached at 2.10 eV across c and 1.74 eV along c.", "Up to 9 eV, the mean ε₂, smoothed by 0.1 eV, has a peak of 12 at 5.5 eV.", "Light of 589 nm lies above the direct gap, so the index there is the real part of a complex one, which we haven't tested and which can change fast with the wavelength. The mean index rises by 0.3312 from 656 to 486 nm, for an Abbe number of 6.2, which doesn't count, since the crystal absorbs at or near those wavelengths.", "Sunlight (AM1.5G) offers 33.2 mA/cm² above the band gap of 1.39 eV, of which a film 500 nm thick on a mirror, with no reflection at its front, absorbs 19.3 by direct transitions. With only the radiative loss of a perfect absorber with that gap, a film's efficiency would be 19.2%.", "Without the coupling, by the same functional and shift, absorption would reach 1 per μm at 2.05 eV, which is 0.39 eV above its band gap of 1.66 eV; the spread between polarisations would be 0.24 eV; at 589 nm the absorption would be 1.3 per μm and the index 3.00; a film's efficiency would be 17.9%."]}, "run_times": {"this_property": ["r²SCAN single point, 2 runs (14 atoms): 12 s (16 k-points) and 19 s (72 k-points) on 4 vCPUs (AMD EPYC).", "r²SCAN single point with band energies, 3 runs (14 atoms, 16 k-points): from 13 s (bands at 8 k-points) to 28 s (bands at 27 k-points) on 4 vCPUs (AMD EPYC), summing to 59 s.", "HSE06 single point with band energies (14 atoms, 36 k-points, bands at 5 k-points): 35 s on 16 vCPUs (AMD EPYC).", "r²SCAN+SOC single point with band energies (14 atoms, 16 k-points, with a search for the band edges over many further k-points): 27 s on 16 vCPUs (AMD EPYC).", "r²SCAN+SOC single point with independent-particle optics (14 atoms, 36 k-points, 2,304-point k-mesh for the optics, 376 bands): 21 min on 16 vCPUs (AMD EPYC).", "r²SCAN single point with independent-particle optics (14 atoms, 36 k-points, 2,304-point k-mesh for the optics, 188 bands): 1.9 min on 16 vCPUs (AMD EPYC).", "r²SCAN single point with independent-particle optics (14 atoms, 36 k-points, 188 bands, k·p interpolation between the k-points): 85 s on 4 vCPUs (AMD EPYC).", "Together these used 6.7 vCPU-hours."]}}